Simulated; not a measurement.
{"formula": "SiB3", "space_group": "Imma", "property": "point defect", "of": {"defect": "P on Si's site", "site": ["Si", "8i", 0.2315, 0.25, 0.5637]}, "method": {"name": "r²SCAN supercell at one k-point, searched from several starting structures in PBEsol, corrected for its size, and set against HSE06's band edges", "program": "VASP 6.6.1, with our DFT code for the band edges and the permittivity, and pydefect 0.10.1 for the correction", "known_error": "Twenty donors' levels were 0.15 eV from measured ones on average, but the seven deeper than 0.1 eV were 0.4 off and the worst 1.4; formation energies were 0.5 eV off for Schottky and Frenkel pairs, nearly all in halides, and a like calculation of neutral oxygen vacancies was 0.8 eV off."}, "notes": ["Only the nearest neighbours are listed, so longer bonds may be left out.", "The remaining notes are on the crystal's structure and ground state.", "The gap in r²SCAN is typically 20 to 30% too narrow, by our tests."], "caution": "Some of these results are doubtful; see the notes after them.", "structure": {"cell": {"a": 8.363, "b": 12.555, "c": 6.205}, "sites": [["Si", "8h", 0, 0.1545, 0.0025], ["Si", "8i", 0.2315, 0.25, 0.5637], ["B", "8h", 0, 0.0691, 0.7286], ["B", "8h", 0, 0.0744, 0.2764], ["B", "16j", 0.1107, 0.1126, 0.5027], ["B", "16j", 0.1749, 0.0016, 0.3447]], "relaxed_in": "r²SCAN", "starting_structure": "a calculated one from the Materials Project"}, "values": {"host_band_gap_eV": 2.18, "stable_charges": [1, 0], "further_charges_may_be_stable": true, "transition_levels": [{"charges": "+1/0", "above_valence_band_eV": 1.59, "below_conduction_band_eV": 0.59}], "formation_energy_with_fermi_level_at_valence_band_top_eV": {"+1": 0.15, "0": 1.74}, "formation_energy_with_fermi_level_in_mid_gap_eV": 1.24, "growth_for_these_energies": {"favours_the_defect": "most", "chemical_potentials_from_elements_at_0_K_eV": {"P": -1.94, "Si": 0.0}, "in_equilibrium_with": ["elemental Si", "solid B₆P from the Materials Project"]}, "unpaired_electrons": {"+1": 0, "0": 1}, "capture_of_a_carrier": {"charge_before": 0, "captures": "hole", "zero_phonon_line_eV": 1.59, "relaxation_energy_eV": 0.42, "mean_phonon_energy_meV": 47, "huang_rhys_factor": 8.9, "classical_barrier_to_nonradiative_capture_eV": 0.83, "emission_peak_if_radiative_eV": 1.18, "emission_width_at_300_K_eV": 0.39}}, "ground_state": {"method": "r²SCAN", "program": "our DFT code", "energy_above_hull_meV_per_atom": 0, "magnetic_order": "none"}, "notes_on_the_results": {"notes": ["Charges from +1 to −1 were calculated, in a supercell of 128 atoms whose images lie 10.4 Å apart. There, at one mean-value k-point, away from Γ, VASP relaxed ten defect structures with PBEsol, and then, with r²SCAN, the best at each charge that the defect held. A relaxation stops, often at its first step in the second functional, once it is predicted to gain under 4 meV more in the first or 8 meV in the second, and that gain is counted. One that runs out of steps may have up to 50 meV left. The size correction (after Kumagai and Oba) uses a static permittivity of 8.9 to 15.3 by axis. Of two sites it is on the one that is lowest at a charge of +1, by 0.48 eV in PBEsol. Its other charges were started only there, and on another site its levels may differ.", "Aligned by the mean electrostatic potential, HSE06's valence-band top lies 0.53 eV below r²SCAN's, and its conduction-band bottom 0.11 eV above r²SCAN's, whose gap is 1.54 eV with the supercell's settings. Unless it is said below, a deep level stays put while those edges move, so its depth changes by that edge's shift.", "At a charge of +1, it has 2 B at 2.02 Å and 1 Si at 2.30 Å, where Si had 2 B at 2.03 Å and 1 Si at 2.33 Å. At a charge of 0, with one unpaired electron and 49% of the atoms' spin on two Si and one P, it has 2 B at 1.94 to 2.02 Å and 1 Si at 2.30 Å, where Si had 2 B at 2.03 Å and 1 Si at 2.33 Å.", "At a charge of 0 the defect can capture a hole from the valence-band top, which frees 1.59 eV. The atoms then move, by 2.7 amu^½ Å in mass-weighted distance, and give 0.42 eV to phonons, so the emission peaks at 1.18 eV. By the forces that set off that motion, the phonons' mean energy is 47 meV, and so the Huang–Rhys factor is 8.9. That makes the band 0.33 eV wide at half its height in the cold, and 0.39 eV at 300 K. The two states' parabolas cross 0.83 eV up, which is the classical barrier to capture without light. Any error in HSE06's gap passes into these energies. Stiff modes rule the phonons' mean energy, so the Huang–Rhys factor is a lower bound. In our tests in GaN, this method's emission peaks were 0.15 to 0.9 eV too low.", "These further numbers aren't settled. A state at a charge of −1 isn't counted, since a carrier is too loosely held for this method to be trusted on its energy. If it is counted, then by r²SCAN's own states, at +1, 0 and −1, (0/−1) lies 0.02 eV below the conduction-band bottom. A carrier in a wide orbital is counted from its band edge there, and moves with it from r²SCAN to HSE06. The energy of so spread an electron depends on the cell. At its one k-point, the perfect crystal's lowest empty level lies 0.08 eV above the conduction-band bottom."]}, "run_times": {"this_property": ["Our DFT code, r²SCAN single point (32 atoms, 32 k-points): 9 s on 4 vCPUs (AMD EPYC).", "Our DFT code, HSE06 single point with band energies (32 atoms, 36 k-points, bands at 2 k-points): 71 s on 16 vCPUs (AMD EPYC).", "Our DFT code, r²SCAN single point with band energies (32 atoms, 75 k-points, bands at 4 k-points): 5 s on 16 vCPUs (AMD EPYC).", "Our DFT code, r²SCAN DFPT Γ-point phonons, permittivity and Born charges with their ground state (32 atoms, 72 k-points, further k-points of its own for the field's response): 85 s on 16 vCPUs (AMD EPYC).", "pydefect, finite-size charge corrections, 11 runs: 2 to 3 s each on 4 vCPUs, summing to 25 s.", "Its runs, timed or not, include those on the perfect crystal, and any on an element, but not those behind its hull of competing phases."]}}